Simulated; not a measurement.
{"formula": "Tm2O2Se", "space_group": "P-3m1", "property": "Bader charges", "method": {"name": "r²SCAN, with Bader's analysis of the density", "program": "our DFT code", "known_error": "In our tests on ten compounds of lanthanides with 4f in the core, our DFT code's charge on the lanthanide was 0.03 to 0.08 e higher than VASP's, and no other element's differed by more."}, "notes": ["A Bader charge is not an oxidation state: in a salt it's usually smaller, and in an alloy it also counts how the atoms share the space.", "Our own script averages the atoms' charges, and gives any maximum of the density on a bond between two like atoms of a non-metal or metalloid to those atoms.", "The remaining notes are on the crystal's structure and ground state.", "Tm is calculated as trivalent, with its 4f electrons held in the core, so their moment and levels are left out. Its PAW file is pslibrary's, regenerated with an added f projector that was set by agreement with VASP.", "Tm's empty 4f level may really lie below the conduction band, and narrow the gap.", "The gap in r²SCAN is usually too narrow, unless a real 4f level lies inside it."], "values": {"mean_charges_e": {"Tm": 2.1, "O": -1.43, "Se": -1.35}, "mean_basin_volumes_Å3": {"Tm": 13.1, "O": 13.7, "Se": 28.3}}, "structure": {"cell": {"a": 3.754, "c": 6.691}, "sites": [["Tm", "2d", "1/3", "2/3", 0.2923], ["O", "2d", "1/3", "2/3", 0.6252], ["Se", "1a", 0, 0, 0]], "relaxed_in": "r²SCAN", "starting_structure": "a calculated one from the Materials Project"}, "ground_state": {"method": "r²SCAN", "program": "our DFT code", "energy_above_hull_meV_per_atom": 0, "magnetic_order_without_4f_moments": "none"}, "run_times": {"this_property": ["Our DFT code, r²SCAN single point with Bader charges (5 atoms, 576 k-points): 10 s on 4 vCPUs (Intel Xeon)."]}}